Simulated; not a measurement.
{"material": "AlN with Si on 2.08% of the cation sites and C on 2.08% of the anion sites, stress-free", "series": ["Wurtzites with 1 Si on cation sites and 1 C on anion sites, in a cell of 48 formula units, stress-free: the host changes", "AlN with 1 X on cation sites and 1 C on anion sites, in a cell of 48 formula units, stress-free: the element X changes", "AlN with n Si on cation sites and n C on anion sites, in a cell of 48 formula units, stress-free: the number n changes"], "method": "Plane-wave PAW DFT in our DFT code, with static nuclei, in a neutral periodic cell of 48 formula units, Al47SiCN47. Structures were searched with the learned potential PET-MAD, which also proposed the steps, and relaxed on r²SCAN+rVV10's forces at the k-point (¼, ¼, ¼). Values in r²SCAN, PBEsol and LDA are each relaxed again in that functional, on its own lattice, and HSE06's are single points on the r²SCAN+rVV10 structures. Energies, gaps and charges are taken on four k-points that include Γ, after a search for lower electronic states, which also tries spin in the main method, and in the others if the gap is narrow. A gap is between the last filled and the first empty level there, a defect's included. The smooth cutoff is centred at 570 eV, or 510 eV in HSE06. The cell's size and c/a are free, and it keeps its hexagonal or cubic shape. The cations are in one fixed quasi-random arrangement. Coordinations are Hoppe's effective ones, with their weighted bond lengths. PET-MAD tried each compensating vacancy or guest anion on each site in turn, separately in each stress-free phase. The layered structure is the wurtzite's own cell, relaxed with each column's mean buckling held at zero, so it needn't be a minimum. Rock salt and zinc blende have a quasi-random arrangement of their own. Two cells' levels are lined up by the mean electrostatic potential at their N atoms. There is no vibrational, surface or interface energy.", "known_errors": ["The checks against measurements give mean differences, for r²SCAN+rVV10 unless another method is named. Our marks were set beforehand. A value's is in brackets, and changes between compositions or stresses have to be within 50% of their size, with 80% going the right way.", "The lattice constant a, against AlScN and GaScN films: 0.8% off on 13 values (mark 1%); the changes are 31% off; 9 of 9 go the right way. This met our marks.", "The ratio c/a, against AlScN, AlBN, GaScN and ZnMgO films: 0.9% off on 20 values (mark 1.5%); the changes are 33% off; 12 of 12 go the right way. This met our marks.", "The HSE06 gap, against AlScN, AlBN, AlYN and ZnMgO films: 12% off on 13 values (mark 10%); the changes are 39% off; 7 of 8 go the right way. This missed our marks.", "The dopant's share past which rock salt is lower than wurtzite, against where it first appears in films: 33% off on 4 values (mark 25%). This missed our marks. It's 49% against 35 to 40% in AlScN, 37% against 58% in ZnMgO, and 19% against 30% in AlCrN.", "Other dopants weren't checked, nor the effects of vacancies or strain.", "VASP's r²SCAN+rVV10 differs by 1% on 7 energies (of 339 meV per formula unit on average).", "In undoped crystals, on 33 energies (of 350 meV per formula unit on average), the differences from the RPA are 3% for r²SCAN+rVV10, 5% for r²SCAN, 9% for PBEsol, 6% for LDA and 4% for HSE06.", "A doped cell's stress-free phases are searched twice, the second time harder. So a lower form may remain.", "Another quasi-random arrangement of the dopants changed 36 energies between phases by 5% on average, and 27 meV per formula unit at most."], "energy_over_the_wurtzite_phase_meV_per_formula_unit": {"layered hexagonal (held flat)": {"r²SCAN+rVV10": 231.1, "r²SCAN": 241.0, "PBEsol": 197.2, "LDA": 194.4, "HSE06": 229.5, "methods_agree_on_the_sign": "yes"}, "rock salt": {"r²SCAN+rVV10": 328.3, "r²SCAN": 369.6, "PBEsol": 232.3, "LDA": 218.6, "HSE06": 316.9, "methods_agree_on_the_sign": "yes"}, "zinc blende": {"r²SCAN+rVV10": 47.4, "r²SCAN": 47.8, "PBEsol": 44.1, "LDA": 44.6, "HSE06": 51.8, "methods_agree_on_the_sign": "yes"}}, "lowest_of_these": {"r²SCAN+rVV10": "wurtzite", "r²SCAN": "wurtzite", "PBEsol": "wurtzite", "LDA": "wurtzite", "HSE06": "wurtzite"}, "changes": {"from": "AlN, stress-free", "the layered hexagonal (held flat) phase's energy over the wurtzite phase's, in meV per formula unit": {"r²SCAN+rVV10": 13.7, "r²SCAN": 13.6, "PBEsol": 12.5, "LDA": 13.2, "HSE06": 13.6, "methods_agree_on_the_sign": "yes"}, "the rock salt phase's energy over the wurtzite phase's, in meV per formula unit": {"r²SCAN+rVV10": 27.4, "r²SCAN": 27.4, "PBEsol": 23.6, "LDA": 24.6, "HSE06": 26.5, "methods_agree_on_the_sign": "yes"}, "the zinc blende phase's energy over the wurtzite phase's, in meV per formula unit": {"r²SCAN+rVV10": -0.5, "r²SCAN": -0.5, "PBEsol": -0.4, "LDA": -0.5, "HSE06": -0.5, "methods_agree_on_the_sign": "too close to tell"}, "the wurtzite phase's gap, in eV": {"r²SCAN+rVV10": -0.47, "r²SCAN": -0.48, "PBEsol": -0.39, "LDA": -0.42, "HSE06": -0.52, "methods_agree_on_the_sign": "yes"}, "the wurtzite phase's last filled and first empty levels, in eV": {"HSE06": [0.58, 0.06]}}, "phases": {"wurtzite": {"search": "PET-MAD relaxed 91 starts, of which 91 kept this phase, and r²SCAN+rVV10 refined 4.", "r²SCAN+rVV10": {"a_A": 3.104, "c_A": 4.974, "c_over_a": 1.602, "mean_u": 0.3817, "least_and_most_buckling_of_a_column_A": [0.56, 0.65], "volume_per_cation_site_A3": 20.75, "by_element": {"Al": {"coordination": 4.0, "bond_A": 1.891, "bader_charge_e": 2.5}, "Si": {"coordination": 4.0, "bond_A": 1.799, "bader_charge_e": 3.08}, "N": {"coordination": 4.0, "bond_A": 1.888, "bader_charge_e": -2.5}, "C": {"coordination": 3.8, "bond_A": 1.88, "bader_charge_e": -3.05}}}, "r²SCAN": {"a_A": 3.107, "c_A": 4.98}, "PBEsol": {"a_A": 3.113, "c_A": 4.984}, "LDA": {"a_A": 3.088, "c_A": 4.945}, "gap_eV": {"r²SCAN+rVV10": 4.42, "r²SCAN": 4.42, "PBEsol": 3.72, "LDA": 4.0, "HSE06": 5.11}, "lowest_sites_found": [{"what": "C", "bonded_sites": ["Al", "Al", "Al", "Si"], "nearest_dopant_A": 1.9}]}, "layered hexagonal (held flat)": {"r²SCAN+rVV10": {"a_A": 3.287, "c_A": 4.144, "c_over_a": 1.261, "mean_u": 0.5, "least_and_most_buckling_of_a_column_A": [0.0, 0.0], "volume_per_cation_site_A3": 19.38, "by_element": {"Al": {"coordination": 4.7, "bond_A": 1.946, "bader_charge_e": 2.53}, "Si": {"coordination": 4.2, "bond_A": 1.844, "bader_charge_e": 3.09}, "N": {"coordination": 4.7, "bond_A": 1.944, "bader_charge_e": -2.53}, "C": {"coordination": 4.6, "bond_A": 1.927, "bader_charge_e": -3.13}}}, "r²SCAN": {"a_A": 3.29, "c_A": 4.15}, "PBEsol": {"a_A": 3.299, "c_A": 4.152}, "LDA": {"a_A": 3.274, "c_A": 4.111}, "gap_eV": {"r²SCAN+rVV10": 3.88, "r²SCAN": 3.9, "PBEsol": 3.2, "LDA": 3.44, "HSE06": 4.61}, "last_filled_and_first_empty_levels'_shifts_from_the_wurtzite_phase_eV": {"HSE06": [0.82, 0.31]}}, "rock salt": {"search": "PET-MAD relaxed 91 starts, of which 91 kept this phase, and r²SCAN+rVV10 refined 7.", "r²SCAN+rVV10": {"a_A": 4.035, "volume_per_cation_site_A3": 16.43, "by_element": {"Al": {"coordination": 6.0, "bond_A": 2.019, "bader_charge_e": 2.54}, "Si": {"coordination": 5.9, "bond_A": 1.959, "bader_charge_e": 3.1}, "N": {"coordination": 6.0, "bond_A": 2.018, "bader_charge_e": -2.54}, "C": {"coordination": 5.9, "bond_A": 1.986, "bader_charge_e": -3.18}}}, "r²SCAN": {"a_A": 4.04}, "PBEsol": {"a_A": 4.046}, "LDA": {"a_A": 4.012}, "gap_eV": {"r²SCAN+rVV10": 4.65, "r²SCAN": 4.63, "PBEsol": 3.78, "LDA": 3.91, "HSE06": 5.25}, "last_filled_and_first_empty_levels'_shifts_from_the_wurtzite_phase_eV": {"HSE06": [0.55, 0.69]}, "lowest_sites_found": [{"what": "C", "bonded_sites": ["Al", "Al", "Al", "Al", "Al", "Si"], "nearest_dopant_A": 2.0}]}, "zinc blende": {"search": "PET-MAD relaxed 91 starts, of which 91 kept this phase, and r²SCAN+rVV10 refined 2.", "r²SCAN+rVV10": {"a_A": 4.365, "volume_per_cation_site_A3": 20.8, "by_element": {"Al": {"coordination": 4.0, "bond_A": 1.892, "bader_charge_e": 2.49}, "Si": {"coordination": 4.0, "bond_A": 1.803, "bader_charge_e": 3.07}, "N": {"coordination": 4.0, "bond_A": 1.89, "bader_charge_e": -2.49}, "C": {"coordination": 3.8, "bond_A": 1.879, "bader_charge_e": -3.03}}}, "r²SCAN": {"a_A": 4.37}, "PBEsol": {"a_A": 4.377}, "LDA": {"a_A": 4.343}, "gap_eV": {"r²SCAN+rVV10": 3.16, "r²SCAN": 3.2, "PBEsol": 2.54, "LDA": 2.56, "HSE06": 3.76}, "last_filled_and_first_empty_levels'_shifts_from_the_wurtzite_phase_eV": {"HSE06": [0.02, -1.34]}, "lowest_sites_found": [{"what": "C", "bonded_sites": ["Al", "Al", "Al", "Si"], "nearest_dopant_A": 1.9}]}}, "r²SCAN+rVV10_structure_of_the_wurtzite_phase": {"cell_A": [[9.311, 0.0, 0.0], [0.0, 10.751, 0.0], [0.0, 0.0, 9.947]], "fractional_positions": {"Al": "0.0002 0.9998 0.0005; 0.1668 0.2497 0.0004; 0.9997 0.1668 0.2501; 0.1669 0.4166 0.2502; 0.9992 0.0017 0.5009; 0.1644 0.2496 0.5012; 0.9993 0.1669 0.7510; 0.1662 0.4169 0.7508; 0.0001 0.5003 0.0006; 0.1669 0.7504 0.0004; 0.0002 0.6673 0.2504; 0.1688 0.9180 0.2493; 0.0007 0.5011 0.5000; 0.1693 0.7502 0.5001; 0.0000 0.6671 0.7500; 0.1649 0.9164 0.7492; 0.3337 0.9998 0.9978; 0.4997 0.2497 0.0004; 0.3331 0.1643 0.2493; 0.4997 0.4161 0.2503; 0.5012 0.2476 0.5002; 0.3326 0.1683 0.7493; 0.5000 0.4164 0.7502; 0.3333 0.4999 0.0005; 0.4999 0.7504 0.9977; 0.3345 0.6668 0.2500; 0.4992 0.9170 0.2500; 0.3330 0.4986 0.5005; 0.4988 0.7491 0.5011; 0.3332 0.6658 0.7508; 0.5012 0.9160 0.7433; 0.6662 0.9999 0.9979; 0.8332 0.2503 0.0005; 0.6670 0.1657 0.2500; 0.8334 0.4170 0.2504; 0.6671 0.0013 0.5010; 0.8336 0.2514 0.5003; 0.6673 0.1673 0.7508; 0.8335 0.4171 0.7504; 0.6665 0.5000 0.0005; 0.8333 0.7498 0.0005; 0.6658 0.6669 0.2498; 0.8327 0.9168 0.2497; 0.6663 0.4993 0.4999; 0.8325 0.7504 0.4998; 0.6669 0.6659 0.7503; 0.8335 0.9166 0.7507", "Si": "0.3344 0.9995 0.5011", "N": "0.0009 0.9998 0.1917; 0.1673 0.2496 0.1917; 0.9994 0.1672 0.4409; 0.1667 0.4152 0.4411; 0.9997 0.0005 0.6909; 0.1657 0.2503 0.6912; 0.9999 0.1666 0.9416; 0.1665 0.4163 0.9415; 0.0004 0.5004 0.1914; 0.1671 0.7512 0.1920; 0.0014 0.6686 0.4412; 0.1731 0.9228 0.4444; 0.0002 0.5006 0.6909; 0.1671 0.7504 0.6904; 0.0004 0.6669 0.9411; 0.1668 0.9168 0.9391; 0.3325 0.0004 0.1864; 0.4990 0.2490 0.1920; 0.3303 0.1590 0.4445; 0.4989 0.4142 0.4412; 0.3299 0.0018 0.6828; 0.4998 0.2494 0.6905; 0.3331 0.1666 0.9391; 0.4999 0.4163 0.9412; 0.3333 0.4997 0.1910; 0.5001 0.7497 0.1879; 0.3324 0.6637 0.4407; 0.3329 0.4991 0.6913; 0.4997 0.7473 0.6930; 0.3325 0.6662 0.9411; 0.4991 0.9172 0.9358; 0.6672 0.0000 0.1881; 0.8335 0.2503 0.1910; 0.6688 0.1686 0.4406; 0.8342 0.4177 0.4411; 0.6692 0.0016 0.6929; 0.8337 0.2507 0.6913; 0.6666 0.1675 0.9412; 0.8336 0.4170 0.9412; 0.6663 0.4995 0.1912; 0.8334 0.7498 0.1912; 0.6666 0.6654 0.4408; 0.8355 0.9171 0.4406; 0.6666 0.4993 0.6908; 0.8332 0.7501 0.6908; 0.6673 0.6663 0.9408; 0.8340 0.9163 0.9411", "C": "0.4918 0.9209 0.4454"}}, "run_times": ["one phase's search with PET-MAD, and its r²SCAN+rVV10 relaxations in our DFT code, 6 runs (96 atoms): 168 to 485 s each on 8 vCPUs (AMD EPYC 9755, Intel Xeon, Intel Xeon 6975P-C).", "one route's r²SCAN+rVV10 relaxations and elastic bands in our DFT code, with starts and steps from PET-MAD (96 atoms): 490 s on 8 vCPUs (AMD EPYC 9755).", "r²SCAN+rVV10 single points in our DFT code, with a search for lower electronic states and Bader charges (96 atoms): 308 s on 8 vCPUs (AMD EPYC 9755).", "the phases, bands and saddle relaxed again in r²SCAN, in our DFT code, with steps from PET-MAD (96 atoms): 353 s on 8 vCPUs (AMD EPYC 9755).", "r²SCAN single points in our DFT code, with a search for lower electronic states (96 atoms): 86 s on 8 vCPUs (AMD EPYC 9755).", "the phases, bands and saddle relaxed again in PBEsol, in our DFT code, with steps from PET-MAD (96 atoms): 383 s on 8 vCPUs (Intel Xeon Platinum 8488C).", "PBEsol single points in our DFT code, with a search for lower electronic states (96 atoms): 48 s on 8 vCPUs (AMD EPYC 9755).", "the phases, bands and saddle relaxed again in LDA, in our DFT code, with steps from PET-MAD (96 atoms): 197 s on 8 vCPUs (AMD EPYC 9755).", "LDA single points in our DFT code, with a search for lower electronic states (96 atoms): 47 s on 8 vCPUs (AMD EPYC 9755).", "HSE06 single points in our DFT code, with a search for lower electronic states (96 atoms): 41 s on one H100."]}